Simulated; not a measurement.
{"formula": "Sc2Cu6Al5", "space_group": "Pm-3", "property": "relaxed structure and formation energy", "method": {"name": "r²SCAN", "program": "dft", "known_error": "On alloys and other crystals with few anions or none in our tests, it missed measured formation enthalpies by 0.05 eV per atom and volumes by 1.5% on average. Its competing phases and elements may have used any of our builds. Put on one zero, their energies agreed within 0.13 meV per atom in nine of ten, but about one magnetic run in fifty ended in another state."}, "notes": ["A learned potential took the relaxation's first steps, and DFT finished it. No distortion of lower symmetry was looked for, except any that an order of spins or orbitals brings, so the crystal may be unstable against one.", "The hull is built from a list of measured and predicted phases of these elements, in the same method. Most of those were relaxed by a learned potential and then loosely by DFT, which in a few left the potential's cell as it was.", "In our tests the cohesive energies of 22 transition metals missed by 0.4 eV per atom on average, and a compound carries its elements' errors in proportion.", "The states at the Fermi level are averaged over about 0.1 eV.", "A label such as Cu1 counts that element's sites, in the structure's order.", "The formation energy is relative to hcp Sc (ferromagnetic in r²SCAN, unlike the real metal; the moments lower that metal by about 40 meV per Sc atom), fcc Cu and fcc Al.", "Our list of phases has no other structure of this formula, so none was compared."], "values": {"formation_energy_eV_per_atom": -0.412, "energy_above_hull_meV_per_atom": 0, "cohesive_energy_eV_per_atom": 4.21, "band_gap_eV": 0.0, "states_at_fermi_level_per_eV_per_atom": 0.34, "unenhanced_sommerfeld_coefficient_mJ_per_K2_per_mol_of_atoms": 0.79, "density_g_per_cm3": 5.42, "volume_Å3_per_atom": 14.29, "magnetic_order": "none", "dimensions_of_bonding": 3, "is_polar": false, "nearest_neighbours_Å": {"Cu–Al": 2.43, "Sc–Cu": 2.85}, "neighbours": {"Sc": "8 Cu (4 at 2.85, 2 at 2.88 and 2 at 3.35 Å), 8 Al (2 at 2.92, 4 at 3.03 and 2 at 3.10 Å) and 1 Sc at 3.15 Å", "Cu1": "6 Al (4 at 2.54 and 2 at 2.61 Å), 4 Cu at 2.74 Å and 2 Sc at 3.35 Å [cuboctahedron]", "Cu2": "4 Al (1 at 2.43, 1 at 2.48 and 2 at 2.55 Å), 5 Cu (1 at 2.57 and 4 at 2.62 Å) and 3 Sc (2 at 2.85 and 1 at 2.88 Å) [icosahedron]", "Al1": "12 Cu at 2.48 Å [icosahedron]", "Al2": "4 Cu (2 at 2.43 and 2 at 2.61 Å), 5 Al (1 at 2.88 and 4 at 2.95 Å) and 4 Sc (2 at 2.92 and 2 at 3.10 Å)", "Al3": "6 Cu (3 at 2.54 and 3 at 2.55 Å), 3 Al at 2.95 Å and 3 Sc at 3.03 Å"}, "lowest_mixture_of_other_formulas": [{"formula": "ScCu6Al6", "space_group": "Immm", "share_of_atoms": 0.556, "formation_energy_eV_per_atom": -0.371, "structure_is_by_analogy": true}, {"formula": "ScCu2Al", "space_group": "Fm-3m", "share_of_atoms": 0.376, "formation_energy_eV_per_atom": -0.435, "structure_is_from": "the Materials Project"}, {"formula": "ScCuAl2", "space_group": "Cmcm", "share_of_atoms": 0.068, "formation_energy_eV_per_atom": -0.478, "structure_is_from": "Alexandria"}], "energy_above_that_mixture_meV_per_atom": -9}, "structure": {"cell": {"a": 8.229}, "sites": [["Sc", "6f", 0.3087, 0, 0.5], ["Cu", "6e", 0.2355, 0, 0], ["Cu", "12k", 0.5, 0.2422, 0.3439], ["Al", "1b", 0.5, 0.5, 0.5], ["Al", "6g", 0.1749, 0.5, 0], ["Al", "8i", 0.2182, 0.2182, 0.2182]], "relaxed_in": "r²SCAN", "before_relaxation": {"source": "a guess, made by putting other elements into another crystal's structure, and relaxing or resizing it with learned potentials", "space_group": "Pm-3", "cell": {"a": 8.224}, "sites": [["Sc", "6f", 0.31, 0, 0.5], ["Cu", "6e", 0.2371, 0, 0], ["Cu", "12k", 0.5, 0.2429, 0.3436], ["Al", "1b", 0.5, 0.5, 0.5], ["Al", "6g", 0.1743, 0.5, 0], ["Al", "8i", 0.2182, 0.2182, 0.2182]]}}, "notes_on_the_results": {"notes": ["The relaxed crystal is itself among the listed phases, one built by analogy with a form of Mg₂Cu₆Al₅.", "No lower state came from starting with parallel or opposed spins."]}, "run_times": {"relaxation_and_ground_state": ["The learned potential PET-MAD, first guess at the structure, which DFT may not use (39 atoms): 7 s on 4 vCPUs (AMD EPYC).", "r²SCAN single point, 2 runs (39 atoms): 27 s (54 k-points, light settings) and 48 s (3×3×3 k-mesh, spin-polarised) on 4 vCPUs (Intel Xeon).", "r²SCAN single point, 10 runs: from 6 s (39 atoms, 108 k-points, light settings) to 2.3 min (78 atoms, 54 k-points, spin-polarised, light settings) on 16 vCPUs, summing to 7.5 min.", "r²SCAN relaxation (39 atoms, 5×5×5 k-mesh, 4 steps): 17 s on 16 vCPUs (Intel Xeon).", "r²SCAN single point with band energies (39 atoms, 5×5×5 k-mesh, bands at 35 k-points): 22 s on 16 vCPUs (Intel Xeon).", "Together these used 2.3 vCPU-hours."]}}